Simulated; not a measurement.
{"formula": "BaPdSb3", "space_group": "Cmcm", "property": "orbital make-up of the electronic states", "method": {"name": "r²SCAN+rVV10, with Löwdin's projections of the states", "program": "our DFT code", "known_error": "In our tests on 61 crystals, our DFT code and VASP agreed within 0.05 eV on a centre and 1 point on a share nine times in ten, but another choice of orbitals often changes a share by 10 to 60% of itself, and typically moves a centre by 0.1 eV, or by 0.3 for an early metal's d and 0.7 for a metal's p."}, "notes": ["Our DFT code projects the states on free atoms' orbitals, made orthogonal by Löwdin's method, and our own script averages over energy, so counts and shares are approximate.", "A shell's centre is the mean energy of the middle 80% of its filled states, over all its element's atoms, and its marks are the means around their 10% and 90% points. Its count includes its share of the bonds, so a formally empty shell has one too.", "Energies are from the Fermi level, and states are counted down to −12 eV, or −17 for Ba 5p, Sb 5s and Sb 5p. A shell may have gaps between its marks, so its centre is a mean and needn't be a level. Weight in a distant band can pull a mark far out, and the centre too.", "Densities of states are of both spins, and are converged to about 5%, except beside narrow peaks and in dips. Those at the Fermi level are averaged over about 0.1 eV, so beside a steep edge they take in its tail.", "The rest of the states lies in shells that aren't named, such as most elements' outer s, or in no orbital, as between the atoms. Most metals' empty p shells aren't projected on, so their neighbours' counts and shares take in part of that weight.", "The empty d shell of Ba is projected on for the shares, and not for the counts.", "The d shell of Ba is wide enough to take in part of the neighbours' states, so its weight at the Fermi level can be too high.", "These states are calculated without spin–orbit coupling, which would split Ba 5p and Sb 5p."], "structure": {"cell": {"a": 7.613, "b": 10.183, "c": 7.234}, "sites": [["Ba", "4c", 0, 0.2363, 0.25], ["Pd", "4c", 0, 0.6128, 0.25], ["Sb", "4c", 0, 0.8782, 0.25], ["Sb", "8e", 0.2826, 0, 0]], "relaxed_in": "r²SCAN+rVV10", "starting_structure": "a calculated one from the Alexandria database"}, "values": {"filled_shells": {"Ba 5p": {"electrons_per_atom": 6.0, "centre_eV": -14.06, "lower_mark_eV": -14.2, "upper_mark_eV": -13.5}, "Pd 4d": {"electrons_per_atom": 9.4, "centre_eV": -3.42, "lower_mark_eV": -4.7, "upper_mark_eV": -1.7}, "Sb 5s": {"electrons_per_atom": 1.8, "centre_eV": -9.35, "lower_mark_eV": -11.4, "upper_mark_eV": -3.8}, "Sb 5p": {"electrons_per_atom": 3.6, "centre_eV": -3.11, "lower_mark_eV": -6.8, "upper_mark_eV": -0.7}}, "states_at_the_fermi_level_per_eV_per_atom": 0.4, "mean_states_per_eV_per_atom_in_ranges_from_the_fermi_level": {"−1.5 to 0 eV": 0.51, "−0.3 to 0 eV": 0.45, "0 to 0.3 eV": 0.34, "0 to 1.5 eV": 0.41}, "shares_at_the_fermi_level_percent": {"Sb 5p": 60, "Pd 4d": 15, "Ba 5d": 11, "Sb 5s": 9, "the rest": 5}, "states_at_the_fermi_level_per_eV_per_atom_of_its_element": {"Ba 5d": 0.22, "Pd 4d": 0.3, "Sb 5s": 0.059, "Sb 5p": 0.4}}, "ground_state": {"method": "r²SCAN+rVV10", "program": "our DFT code", "energy_above_hull_meV_per_atom": 62, "magnetic_order": "none"}, "notes_on_the_results": {"notes": ["Within 1.5 eV of the Fermi level the density of states, per eV and atom and averaged over about 0.1 eV, is highest (0.59) at the lower end of that range. Within 1.5 eV of the Fermi level it is lowest (0.31) at +0.25 eV."]}, "run_times": {"this_property": ["Our DFT code, r²SCAN+rVV10 single point with density of states, 2 runs (10 atoms, 180 k-points, 1,089-point k-mesh for the density of states): 29 to 42 s each on 16 vCPUs (AMD EPYC).", "Of these, the runs added for the analysis of the shells (methods run: r²SCAN+rVV10) used 11 vCPU-minutes.", "Of these, the runs added for the analysis of the Fermi level (methods run: r²SCAN+rVV10) used 7.7 vCPU-minutes.", "A calculation may also rest on runs that weren't added for it."]}}